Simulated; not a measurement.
{"material": "amorphous SiO₂/largely crystalline HfO₂ with an oxide layer of 75% Mo and 25% La", "family": "dipole layers between amorphous silica and largely crystalline hafnia", "design": {"dopant": "Mo", "codopant": "La", "share": 25}, "added_cations_1e14_per_cm2": {"La": 1.81, "Mo": 5.44}, "method": "Learned potentials made this structure. NEP89 quenched the two films, and PET-MAD relaxed them, and then, with every mass set to 25 u, melted the middle of the stack at 5000 K, held it at 3200 K for 4.5 ps, cooled it to 1400 K in 9 ps and then to 100 K, and relaxed it. r²SCAN at 500 eV (PAW, Γ point, dipole correction) then relaxed it for up to 12 steps, towards 0.12 eV/Å. Atoms tagged 0 stayed where the potentials put them, and those tagged 2 moved as one body. The undoped stacks' and crystalline oxides' values were calculated beforehand in the DFT code, with the same PAW files. A threshold shift is the vacuum step of a blank, which is the same stack with a layer of HfO₂, less this stack's.", "check_against_measurements": "This method missed its check: for six elements, differences between mean shifts were 0.32 V off, where 0.25 was allowed and predicting no change gives 0.44. That supports a large change's direction, and not its size. The other quantities are unchecked. No measured shift was compared for Mo.", "limits": "There is no silicon channel, gate metal or fixed charge, and the layer was put at the interface by hand. The potentials have no explicit long-range electrostatics. PET-MAD's energies favour large dipoles more than r²SCAN's do, so it probably exaggerates differences between layers. The slab's free faces can set its gap. The melt's height is fixed by an assumed volume for each oxide, which the added thickness mostly repeats.", "note": "This is one small glass. Its step scatters from glass to glass by 0.6 to 1.2 V, depending on the layer, so only the mean of many is a prediction. A state's shares are as the DFT code divides it among the atoms, and another division would give other shares.", "zero_of_the_shifts": "The blank only adds HfO₂ to HfO₂, which should shift nothing, yet its vacuum step lies 0.26 ± 0.05 V from that of the stack with no layer, for an unknown cause. So the zero of these shifts is unsure by about that much, and those from the blank were mostly more negative than the measured ones.", "threshold_shift_of_all_cells_V": {"mean": -0.326, "standard_error": 0.084, "cells": 125, "mean_from_the_stack_with_no_layer": -0.053}, "r2SCAN": {"vacuum_step_hafnia_less_silica_eV": -1.47, "slab_gap_eV": 2.741, "highest_filled_state_shares": {"O": 0.94, "Si": 0.02, "Hf": 0.0, "Mo": 0.01, "La": 0.02}, "lowest_empty_state_shares": {"O": 0.39, "Si": 0.0, "Hf": 0.03, "Mo": 0.56, "La": 0.02}, "threshold_shift_V": -0.436, "largest_force_left_eV_per_angstrom": 0.22, "dopants": {"La": {"effective_coordination_number": 4.85, "oxygen_bond_angstrom": 2.415, "share_of_its_oxygens_on_Si": 0.55, "share_of_its_oxygens_on_Hf": 0.0}, "Mo": {"effective_coordination_number": 3.93, "oxygen_bond_angstrom": 1.777, "share_of_its_oxygens_on_Si": 0.32, "share_of_its_oxygens_on_Hf": 0.24}}, "Si_O_Si_bridges": 42, "oxygens_on_one_Si": 12, "O_O_bonds": 0}, "structure_from_the_learned_potentials": {"cell_angstrom": [10.5, 10.5, 31.0], "elements": "O O O O O Si O Si O O O O Si O Si O Si O Si O O O O Si O Si Si Si O Si O O O Si O Si Si O Si Si O O Si O O Si O Si O O O O O O O Si Si O O O O Si O O O O O O Si O O Si O Hf O O O O Hf Hf O O Hf O O Hf O O Hf O Hf O O O O O Hf O Hf O O O O O O O Hf O O O Hf Hf Hf O O Hf O Hf Hf O O O Hf Hf Hf O O O O O O Hf Hf Hf O O Hf O O O O O O Hf O O O Mo O O O O La O O Mo O Mo O La Mo O O O O O O O Mo O Mo O O", "tags": "00010111010101100110000000010110111000000010110111001100010111111011110112222121121122112121222212112222122121122112121222111122211211121111121211111111111111111111111111111", "positions_angstrom": [[1.98, 3.914, 8.208], [7.871, 2.614, 8.326], [5.545, 5.747, 6.83], [2.678, 9.62, 10.85], [4.013, 0.08, 6.25], [4.556, 9.944, 14.782], [3.508, 7.747, 9.325], [0.052, 6.317, 11.033], [9.98, 6.447, 5.448], [10.438, 3.07, 12.284], [4.756, 4.007, 8.597], [7.64, 2.396, 13.05], [0.583, 4.335, 8.937], [10.367, 6.301, 15.324], [2.851, 0.591, 10.124], [0.914, 9.46, 9.187], [7.845, 2.907, 6.711], [1.396, 4.657, 14.041], [5.064, 10.143, 11.706], [8.814, 4.104, 6.19], [8.344, 1.584, 5.875], [6.611, 7.559, 8.507], [1.002, 4.284, 5.794], [5.262, 9.753, 6.866], [1.362, 9.98, 6.674], [8.335, 0.04, 6.398], [10.143, 5.045, 6.288], [10.437, 5.293, 13.994], [5.351, 8.254, 6.242], [5.759, 7.567, 16.506], [1.628, 1.492, 10.669], [2.798, 0.661, 8.501], [9.038, 4.416, 14.178], [7.091, 1.902, 11.571], [4.754, 6.724, 13.042], [9.176, 7.733, 6.086], [5.084, 4.227, 7.028], [10.095, 8.07, 7.383], [2.203, 3.553, 6.62], [0.196, 9.522, 7.739], [6.27, 3.27, 6.46], [4.989, 9.603, 8.453], [7.606, 3.674, 14.131], [9.394, 0.018, 7.653], [8.397, 1.602, 10.647], [5.248, 4.183, 10.16], [2.123, 1.965, 6.315], [2.078, 8.454, 9.928], [3.137, 0.058, 15.332], [6.334, 5.448, 10.068], [6.756, 10.362, 6.737], [8.835, 9.25, 5.469], [1.158, 7.456, 10.756], [6.502, 0.432, 12.015], [10.26, 2.956, 9.11], [2.582, 0.539, 6.902], [6.294, 7.138, 6.96], [4.312, 0.832, 10.833], [7.734, 7.048, 6.279], [5.473, 8.791, 10.84], [8.459, 4.155, 10.532], [7.819, 5.632, 10.718], [7.02, 8.301, 13.738], [9.094, 6.588, 10.307], [6.106, 2.889, 10.784], [10.331, 5.324, 7.891], [4.056, 4.409, 11.179], [0.765, 5.02, 10.368], [8.761, 2.826, 9.645], [7.524, 6.19, 12.206], [3.7, 4.014, 6.212], [5.154, 8.272, 9.331], [7.205, 2.102, 20.0], [1.846, 7.411, 24.024], [5.343, 0.728, 25.552], [0.095, 1.041, 23.726], [5.342, 3.535, 25.49], [8.818, 4.902, 21.584], [8.846, 2.161, 24.019], [5.196, 1.307, 20.018], [7.23, 8.374, 16.741], [1.843, 0.728, 25.547], [3.601, 3.95, 21.386], [8.922, 10.047, 18.966], [5.347, 8.788, 25.498], [5.347, 7.412, 24.029], [1.789, 1.004, 17.933], [3.348, 0.14, 20.333], [3.596, 10.076, 25.124], [1.86, 7.995, 21.819], [0.097, 10.078, 25.122], [3.578, 5.304, 19.783], [3.595, 1.042, 23.732], [8.846, 5.975, 25.549], [5.341, 5.974, 25.552], [7.1, 8.82, 23.547], [1.873, 1.481, 19.909], [0.095, 6.294, 23.73], [9.085, 1.222, 20.361], [5.376, 7.636, 21.808], [1.844, 5.974, 25.545], [3.595, 6.295, 23.729], [1.842, 3.535, 25.485], [7.095, 6.296, 23.737], [1.867, 5.112, 21.647], [3.589, 3.564, 23.535], [0.093, 4.824, 25.114], [5.584, 10.189, 21.296], [0.095, 8.815, 23.544], [0.129, 5.247, 19.856], [0.141, 3.918, 21.404], [3.591, 4.825, 25.116], [5.344, 2.16, 24.023], [8.927, 2.427, 21.934], [0.491, 1.474, 15.433], [7.097, 10.078, 25.128], [5.305, 2.413, 21.791], [1.844, 2.16, 24.016], [7.098, 8.882, 21.459], [1.849, 8.786, 25.493], [8.844, 3.536, 25.488], [0.09, 3.566, 23.531], [1.856, 6.5, 20.052], [5.317, 6.4, 19.84], [10.46, 8.931, 21.454], [8.818, 7.589, 21.887], [7.093, 3.569, 23.537], [7.096, 1.046, 23.738], [8.847, 8.787, 25.501], [0.141, 4.156, 17.142], [3.605, 2.628, 19.822], [7.094, 4.825, 25.121], [7.064, 3.802, 21.343], [3.773, 8.994, 21.403], [7.083, 5.21, 19.796], [8.85, 0.729, 25.549], [8.828, 6.344, 20.066], [1.846, 2.5, 21.802], [5.365, 4.947, 21.549], [9.08, 6.371, 17.959], [0.038, 2.544, 19.839], [3.604, 8.818, 23.542], [0.054, 7.723, 19.94], [8.847, 7.414, 24.029], [2.307, 1.971, 13.288], [0.604, 9.437, 16.339], [6.344, 4.583, 13.715], [6.361, 6.653, 13.593], [4.269, 3.181, 15.465], [7.97, 0.505, 16.693], [1.534, 6.479, 17.934], [5.714, 4.404, 17.464], [3.453, 4.136, 13.364], [7.253, 2.904, 15.536], [5.837, 0.39, 14.985], [1.513, 0.374, 16.242], [6.129, 10.232, 18.725], [0.067, 5.836, 17.124], [5.237, 1.802, 17.852], [7.95, 0.111, 14.292], [7.565, 9.79, 17.863], [5.272, 7.04, 17.909], [8.673, 10.158, 21.583], [3.591, 7.783, 19.902], [7.226, 7.82, 19.782], [6.193, 6.391, 15.459], [0.525, 0.154, 20.662], [4.77, 8.567, 15.668], [5.614, 2.981, 16.579], [10.306, 6.165, 12.616], [0.832, 1.64, 12.38], [4.428, 9.73, 13.14], [10.237, 0.37, 12.98]]}, "structure_after_r2SCAN": {"cell_angstrom": [10.5, 10.5, 31.0], "elements": "O O O O O Si O Si O O O O Si O Si O Si O Si O O O O Si O Si Si Si O Si O O O Si O Si Si O Si Si O O Si O O Si O Si O O O O O O O Si Si O O O O Si O O O O O O Si O O Si O Hf O O O O Hf Hf O O Hf O O Hf O O Hf O Hf O O O O O Hf O Hf O O O O O O O Hf O O O Hf Hf Hf O O Hf O Hf Hf O O O Hf Hf Hf O O O O O O Hf Hf Hf O O Hf O O O O O O Hf O O O Mo O O O O La O O Mo O Mo O La Mo O O O O O O O Mo O Mo O O", "tags": "00010111010101100110000000010110111000000010110111001100010111111011110112222121121122112121222212112222122121122112121222111122211211121111121211111111111111111111111111111", "positions_angstrom": [[1.98, 3.914, 8.208], [7.871, 2.614, 8.326], [5.545, 5.747, 6.83], [2.703, 9.651, 10.833], [4.013, 0.08, 6.25], [4.692, 10.132, 14.683], [3.542, 7.756, 9.328], [0.062, 6.374, 10.945], [9.98, 6.447, 5.448], [10.478, 3.128, 12.26], [4.756, 4.007, 8.597], [7.68, 2.52, 13.064], [0.583, 4.335, 8.937], [10.53, 6.559, 15.137], [2.884, 0.62, 10.119], [0.914, 9.46, 9.187], [7.845, 2.907, 6.711], [1.458, 4.797, 13.916], [5.145, 10.209, 11.655], [8.814, 4.104, 6.19], [8.344, 1.584, 5.875], [6.611, 7.559, 8.507], [1.002, 4.284, 5.794], [5.262, 9.753, 6.866], [1.362, 9.98, 6.674], [8.335, 0.04, 6.398], [10.143, 5.045, 6.288], [10.509, 5.443, 13.892], [5.351, 8.254, 6.242], [6.187, 7.93, 16.332], [1.673, 1.531, 10.67], [2.798, 0.661, 8.501], [9.125, 4.574, 14.134], [7.131, 1.989, 11.602], [4.81, 6.817, 13.086], [9.176, 7.733, 6.086], [5.084, 4.227, 7.028], [10.095, 8.07, 7.383], [2.203, 3.553, 6.62], [0.196, 9.522, 7.739], [6.27, 3.27, 6.46], [4.989, 9.603, 8.453], [7.694, 3.833, 14.096], [9.394, 0.018, 7.653], [8.424, 1.665, 10.671], [5.27, 4.223, 10.143], [2.123, 1.965, 6.315], [2.117, 8.485, 9.905], [3.255, 0.167, 15.262], [6.358, 5.472, 9.995], [6.756, 10.362, 6.737], [8.835, 9.25, 5.469], [1.211, 7.467, 10.713], [6.556, 0.511, 11.994], [10.26, 2.956, 9.11], [2.582, 0.539, 6.902], [6.294, 7.138, 6.96], [4.366, 0.861, 10.764], [7.734, 7.048, 6.279], [5.533, 8.835, 10.821], [8.485, 4.212, 10.489], [7.846, 5.693, 10.619], [7.078, 8.47, 13.52], [9.121, 6.639, 10.185], [6.123, 2.954, 10.812], [10.331, 5.324, 7.891], [4.085, 4.5, 11.153], [0.771, 5.043, 10.35], [8.763, 2.857, 9.638], [7.554, 6.285, 12.091], [3.7, 4.014, 6.212], [5.178, 8.282, 9.332], [7.517, 2.746, 19.751], [2.168, 7.963, 23.725], [5.666, 1.28, 25.253], [0.418, 1.593, 23.426], [5.665, 4.087, 25.191], [9.163, 5.437, 21.322], [9.169, 2.713, 23.72], [5.52, 1.76, 19.882], [7.571, 8.855, 16.462], [2.166, 1.28, 25.248], [3.86, 4.417, 21.11], [9.584, 10.638, 18.58], [5.67, 9.34, 25.199], [5.669, 7.964, 23.73], [1.998, 1.278, 17.747], [3.671, 0.595, 20.049], [3.919, 10.628, 24.824], [2.165, 8.521, 21.542], [0.42, 10.63, 24.822], [3.815, 5.728, 19.479], [3.918, 1.594, 23.433], [9.168, 6.527, 25.25], [5.663, 6.526, 25.253], [7.422, 9.372, 23.248], [2.189, 1.945, 19.627], [0.418, 6.846, 23.431], [9.375, 1.794, 20.013], [5.743, 8.137, 21.408], [2.166, 6.526, 25.246], [3.918, 6.847, 23.43], [2.164, 4.087, 25.186], [7.417, 6.848, 23.438], [2.155, 5.639, 21.365], [3.911, 4.116, 23.236], [0.415, 5.376, 24.815], [5.802, 10.714, 21.267], [0.418, 9.367, 23.245], [0.437, 5.735, 19.539], [0.452, 4.418, 21.111], [3.914, 5.377, 24.817], [5.667, 2.712, 23.724], [9.282, 2.956, 21.63], [0.61, 1.61, 15.305], [7.419, 10.63, 24.829], [5.624, 2.949, 21.554], [2.167, 2.712, 23.717], [7.401, 9.467, 21.09], [2.171, 9.338, 25.194], [9.167, 4.088, 25.189], [0.413, 4.118, 23.232], [2.135, 7.001, 19.746], [5.491, 6.796, 19.618], [10.759, 9.475, 21.163], [9.096, 8.152, 21.598], [7.416, 4.121, 23.238], [7.418, 1.598, 23.439], [9.17, 9.339, 25.202], [0.428, 4.498, 16.95], [3.923, 3.077, 19.571], [7.416, 5.377, 24.822], [7.385, 4.373, 21.08], [4.064, 9.47, 21.12], [7.384, 5.858, 19.623], [9.173, 1.281, 25.25], [9.184, 6.874, 19.791], [2.167, 3.024, 21.527], [5.616, 5.435, 21.284], [9.345, 6.761, 17.706], [0.38, 3.054, 19.533], [3.927, 9.37, 23.243], [0.4, 8.242, 19.659], [9.169, 7.966, 23.73], [2.392, 2.115, 13.249], [0.707, 9.6, 16.32], [6.423, 4.742, 13.699], [6.461, 6.799, 13.501], [4.386, 3.396, 15.479], [8.134, 0.813, 16.586], [1.842, 6.889, 17.636], [5.796, 4.616, 17.527], [3.547, 4.296, 13.341], [7.371, 3.188, 15.566], [5.933, 0.636, 14.826], [1.631, 0.523, 16.131], [6.854, 10.737, 19.005], [0.344, 6.179, 16.929], [5.482, 1.91, 17.727], [8.063, 0.095, 14.276], [8.055, 10.111, 17.851], [5.736, 7.481, 17.773], [8.956, 10.718, 21.203], [3.87, 8.234, 19.614], [7.936, 8.542, 19.34], [6.584, 6.658, 15.383], [0.868, 0.716, 20.517], [5.036, 8.776, 15.541], [5.752, 3.23, 16.559], [10.287, 6.28, 12.518], [0.903, 1.723, 12.386], [4.473, 9.836, 13.076], [10.317, 0.439, 12.983]]}, "run_times": ["melt and quench of 2 cells with the learned potential PET-MAD, 64 runs (173 atoms): 2,351 to 5,609 s each on 4 vCPUs (AMD EPYC, Intel Xeon).", "r²SCAN relaxation, 127 runs (173 atoms): 161 to 933 s each on 16 vCPUs (AMD EPYC, Intel Xeon).", "HSE06 single point, 4 runs (173 atoms): 524 to 1,061 s each on 16 vCPUs (AMD EPYC, Intel Xeon)."]}